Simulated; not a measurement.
{"property": "binding energies and charge levels of a defect pair", "host": "bixbyite In₂O₃", "formula": "In2O3", "space_group": "Ia-3", "defect": "Hf on a site of In next to Mo on a site of In", "symbol": "Hf_In–Mo_In", "method": "The defects' values and the gaps are calculated by DFT, and not measured. The main ones are the hybrid HSE06's, with PBE0's and r²SCAN's beside them where those were obtained. The program is the DFT code, a plane-wave PAW code, at 420 eV, with one mean-value k-point in each supercell. In every functional the cell is held at r²SCAN's lattice, and the host's sites and the distances between them are r²SCAN's. At each charge r²SCAN relaxed many starts in the small cell (sites, bonds made or broken, spins and random moves), and the best of those in the main cell. HSE06 then relaxed the best few at the charges that might be stable, with further starts where a carrier might settle on one atom. PBE0, whose gap is wider, relaxed HSE06's lowest states again. Charged cells have Kumagai and Oba's correction (Phys. Rev. B 89, 195205), by our own code, with the static permittivity. Band edges are the perfect crystal's in the same functional, a hybrid's from a coarse mesh plus r²SCAN's change to a fine one, and they aren't shifted to the measured gap. As a check of the size, r²SCAN's lowest structures were relaxed again in the large cell. There is no spin–orbit coupling, dispersion term or vibrational energy. Each run's spin is collinear and fixed. Open shells with no net spin were tried only on dangling bonds in a covalent crystal, or where some moments had turned over by themselves. Holes on separate anions were mostly tried only with parallel spins, so their net spin is undecided.", "known_error": "Against 60 measured levels of pairs, most of them in Si and none a deep one in an oxide, this method's HSE06 missed by 0.09 eV on average and by at most 0.42, so close levels or spins may be in the wrong order, and 14 of the 60 came out metastable or at or beyond a band's edge. Against 18 measured binding energies HSE06 missed by 0.21 eV on average and by at most 0.74, nearly always binding too strongly. Other functionals' values weren't checked against measurements. Levels in wide-gap oxides and nitrides are probably less sure, since they move with the share of exact exchange. The large cell moved about 95% of r²SCAN's levels and bindings by 0.09 eV or less, though it tends to move a layered host's further. Searching 61 defects again, with three times the random moves, found a lower state in HSE06 for 5 of them, by 0.2 to 0.5 eV, and at 7 of 183 stable charges.", "definitions": "The two parts are nearest neighbours of their kinds of site, and an interstitial lies beside its partner or on an atom beside it. A binding energy is the separate parts' energy less the pair's, so it's positive where they attract. At a fixed charge the parts share it in the cheapest way that their counted states allow, which may leave a hole (h⁺) or an electron (e⁻) to the crystal. At a given Fermi level each has its own stable charge, and electrons come and go at that level. A neutral defect is the lowest of its neutral state and its charged ones with their carriers given to the crystal, at the band's edge or self-trapped. Each charge has the lowest sites, shape and spin that were found for it, so a level may join states on unlike sites. Levels are thermodynamic. Stable charges, structures and unlabelled values are HSE06's. A level at or just beyond an edge is of a localised state, and may lie inside the real gap, above all where HSE06's is too narrow. Another functional's values are for the same charges, from its own valence band, and may lie outside its own gap. They're left out where no such state was obtained in it, or its lowest isn't counted. A state isn't counted if a carrier has over 30% of its weight spread on the far half of the atoms, so shallow, hydrogen-like levels are missing, and such a donor or acceptor shows as charged across the gap. Nor is one in which the host breaks down at an extreme charge, by joining its anions with more holes than the parts bring or by further atoms leaving their sites, though most that have a milder charge's shape do count, as do most pairs with v_O at +2. Such states weren't searched in full. A state's energy is its cell's less the perfect cell's, with its electrons exchanged at the valence band's top and no reservoir for its atoms. Its nearest atoms are in Å from its middle. An atom's moment is the spin in its share of the cell, which can be a neighbour's dangling bond's. A small v is a vacancy.", "notes_with_values_in_HSE06_unless_they_name_another_method": ["Some of these results are doubtful; see the notes after them."], "band_gap_eV": {"HSE06": 2.6, "PBE0": 3.3, "r2SCAN": 1.66}, "binding_energies": {"at_fixed_charge": [{"reaction": "Hf_In(+1) + Mo_In(+3) → Hf_In–Mo_In(+4)", "binding_eV": {"HSE06": -0.93, "PBE0": -0.93, "r2SCAN": -0.93, "r2SCAN_in_the_large_cell": -0.95}}, {"reaction": "Hf_In(+1) + Mo_In(+2) → Hf_In–Mo_In(+3)", "binding_eV": {"HSE06": -0.63, "PBE0": -0.64, "r2SCAN": -0.64, "r2SCAN_in_the_large_cell": -0.64}}, {"reaction": "Hf_In(+1) + Mo_In(+1) → Hf_In–Mo_In(+2)", "binding_eV": {"HSE06": -0.3, "PBE0": -0.3, "r2SCAN": -0.31, "r2SCAN_in_the_large_cell": -0.31}}], "by_fermi_level_in_HSE06": [{"fermi_level": "the host's own trapped hole's", "reaction": "Hf_In(+1) + Mo_In(+3) → Hf_In–Mo_In(+4)", "binding_eV": {"HSE06": -0.93}}, {"fermi_level": "mid-gap", "reaction": "Hf_In(+1) + Mo_In(+3) → Hf_In–Mo_In(+4)", "binding_eV": {"HSE06": -0.93}}, {"fermi_level": "the conduction band's bottom", "reaction": "Hf_In(+1) + Mo_In(+1) → Hf_In–Mo_In(+2)", "binding_eV": {"HSE06": -0.3}}], "between_neutral_defects_in_HSE06": {"binding_eV": {"HSE06": -0.3}, "with_their_carriers_in_the_crystal": ["Hf_In–Mo_In(+2)", "Hf_In(+1)", "Mo_In(+1)"]}, "further_apart_in_r2SCAN": {"charge": 4, "about": "Some pairings beyond nearest neighbours, on the nearest pair's kinds of site, each relaxed once at its spin, with no search. A negative energy means that it's bound more strongly.", "pairings": [{"sites_apart_Å": 5.08, "energy_above_the_nearest_pair_eV": {"r2SCAN": -0.12}}, {"sites_apart_Å": 5.08, "energy_above_the_nearest_pair_eV": {"r2SCAN": -0.09}}, {"sites_apart_Å": 5.13, "energy_above_the_nearest_pair_eV": {"r2SCAN": -0.15}}, {"sites_apart_Å": 5.13, "energy_above_the_nearest_pair_eV": {"r2SCAN": -0.13}}]}}, "stable_charges_in_HSE06": [4, 3, 2], "charge_transition_levels": [{"transition": "(+4/+3)", "above_valence_band_eV": {"HSE06": 1.32, "PBE0": 1.69, "r2SCAN": 0.77, "r2SCAN_in_the_large_cell": 0.77}, "below_conduction_band_in_HSE06_eV": 1.28}, {"transition": "(+3/+2)", "above_valence_band_eV": {"HSE06": 1.98, "PBE0": 2.35, "r2SCAN": 1.38, "r2SCAN_in_the_large_cell": 1.38}, "below_conduction_band_in_HSE06_eV": 0.62}], "parts_alone": {"Hf_In": {"stable_charges_in_HSE06": [1], "charge_transition_levels": []}, "Mo_In": {"stable_charges_in_HSE06": [3, 2, 1], "charge_transition_levels": [{"transition": "(+3/+2)", "above_valence_band_eV": {"HSE06": 1.62, "PBE0": 1.98, "r2SCAN": 1.06, "r2SCAN_in_the_large_cell": 1.08}, "below_conduction_band_in_HSE06_eV": 0.99}, {"transition": "(+2/+1)", "above_valence_band_eV": {"HSE06": 2.31, "PBE0": 2.69, "r2SCAN": 1.7, "r2SCAN_in_the_large_cell": 1.71}, "below_conduction_band_in_HSE06_eV": 0.29}]}}, "states": [{"method": "HSE06", "charge": 4, "stable_for_fermi_levels_eV": [0.0, 1.32], "net_spin_μB": 0, "structure": "One Hf lies on a 6-fold site of In, with 6 O at 2.00 to 2.30 Å. One Mo lies on a 6-fold site of In, with 6 O at 1.80 to 2.22 Å. Those two atoms are 3.42 Å apart.", "energy_eV": {"HSE06": -9490.182}, "of_which_Kumagai_Oba_correction_eV": 2.535, "nearest_atoms": ["Hf -0.16 -1.14 1.26", "Mo 0.16 1.14 -1.26", "O -0.79 2.43 -2.09", "O 1.46 0.52 -2.37", "O 1.11 2.43 -0.40", "O -1.13 0.46 -0.09", "O 1.32 -2.01 2.28", "O -0.92 0.18 2.64", "O -0.90 -2.33 -0.27", "O 1.31 -0.15 0.13", "O -1.37 -2.51 2.40", "O -1.00 -0.11 -2.63"], "next_state_found": {"method": "HSE06", "higher_by_eV": {"HSE06": 0.04}, "net_spin_μB": 0, "structure": "One Hf lies on a 6-fold site of In, with 6 O at 2.03 to 2.26 Å. One Mo lies on a 6-fold site of In, with 6 O at 1.82 to 2.17 Å. Those two atoms are 3.85 Å apart."}}, {"method": "HSE06", "charge": 3, "stable_for_fermi_levels_eV": [1.32, 1.98], "net_spin_μB": 1, "structure": "One Hf lies on a 6-fold site of In, with 6 O at 2.01 to 2.28 Å. One Mo lies on a 6-fold site of In, with 6 O at 1.84 to 2.22 Å. Those two atoms are 3.39 Å apart. Its largest moments, in μB, are 0.79 on Mo.", "energy_eV": {"HSE06": -9488.861}, "of_which_Kumagai_Oba_correction_eV": 1.503, "nearest_atoms": ["Hf -1.11 1.26 0.17", "Mo 1.11 -1.26 -0.17", "O 0.55 -2.39 -1.51", "O 2.45 -2.13 0.88", "O 0.48 -0.03 1.17", "O 2.46 -0.35 -1.19", "O -2.00 2.30 -1.31", "O 0.19 2.68 0.91", "O -2.33 -0.24 0.90", "O -0.18 0.14 -1.31", "O -2.50 2.42 1.38", "O -0.14 -2.61 1.00"], "next_state_found": {"method": "HSE06", "higher_by_eV": {"HSE06": 0.06}, "net_spin_μB": 1, "structure": "One Mo lies on a 6-fold site of In, with 6 O at 1.80 to 2.17 Å. One Hf lies on a 6-fold site of In, with 6 O at 2.05 to 2.18 Å. Those two atoms are 3.39 Å apart. Its largest moments, in μB, are 0.79 on Mo."}}, {"method": "HSE06", "charge": 2, "stable_for_fermi_levels_eV": [1.98, 2.6], "net_spin_μB": 2, "structure": "One Hf lies on a 6-fold site of In, with 6 O at 2.04 to 2.22 Å. One Mo lies on a 6-fold site of In, with 6 O at 1.98 to 2.21 Å. Those two atoms are 3.36 Å apart. Its largest moments, in μB, are 1.59 on Mo.", "energy_eV": {"HSE06": -9486.88}, "of_which_Kumagai_Oba_correction_eV": 0.737, "nearest_atoms": ["Hf -1.10 1.26 0.16", "Mo 1.10 -1.26 -0.16", "O 2.53 -2.16 0.88", "O 0.41 -2.46 -1.59", "O 2.53 -0.33 -1.24", "O 0.38 0.01 1.25", "O -2.00 2.31 -1.33", "O -0.16 0.15 -1.30", "O 0.19 2.72 0.89", "O -2.36 -0.23 0.89", "O -0.11 -2.61 1.00", "O -2.50 2.43 1.36"], "next_state_found": {"method": "HSE06", "higher_by_eV": {"HSE06": 0.05}, "net_spin_μB": 2, "structure": "One Hf lies on a 6-fold site of In, with 6 O at 2.05 to 2.17 Å. One Mo lies on a 6-fold site of In, with 6 O at 1.99 to 2.16 Å. Those two atoms are 3.85 Å apart. Its largest moments, in μB, are 1.60 on Mo."}}], "search": {"charges_tried": [0, 1, 2, 3, 4, 5], "r2SCAN_relaxations_in_the_small_cell": 329, "r2SCAN_relaxations_in_the_main_cell": 18, "HSE06_relaxations": 9}, "host_crystal": {"lattice": "relaxed in r²SCAN", "primitive_cell_Å": ["5.0785 5.0785 5.0785", "5.0785 -5.0785 -5.0785", "-5.0785 5.0785 -5.0785"], "atoms_Å": ["In 0.0000 0.0000 0.0000", "In 0.0000 5.0785 0.0000", "In 0.0000 0.0000 -5.0785", "In 5.0785 0.0000 0.0000", "In -2.1945 5.0785 -2.5393", "In 7.2731 0.0000 -2.5393", "In 2.1945 0.0000 -2.5393", "In 2.8840 5.0785 -2.5393", "In 2.5393 2.8840 0.0000", "In 2.5393 2.1945 -5.0785", "In 7.6178 2.1945 0.0000", "In -2.5393 2.8840 -5.0785", "In 0.0000 2.5393 -7.2731", "In 5.0785 2.5393 2.1945", "In 5.0785 2.5393 -2.8840", "In 0.0000 2.5393 -2.1945", "O 0.9685 1.4232 -3.7361", "O 4.1100 3.6553 -1.3424", "O -0.9685 3.6553 -3.7361", "O 6.0471 1.4232 -1.3424", "O 0.9685 8.7339 -1.3424", "O 4.1100 -3.6553 -3.7361", "O -0.9685 6.5017 -1.3424", "O 6.0471 -1.4232 -3.7361", "O 1.3424 6.0471 -3.6553", "O 3.7361 -0.9685 -1.4232", "O 1.3424 4.1100 -1.4232", "O 3.7361 0.9685 -3.6553", "O 3.7361 6.0471 3.6553", "O 1.3424 -0.9685 -8.7339", "O 3.7361 4.1100 1.4232", "O 1.3424 0.9685 -6.5017", "O 1.4232 6.4210 0.9685", "O 3.6553 -1.3424 -6.0471", "O 3.6553 6.4210 -0.9685", "O 1.4232 -1.3424 -4.1100", "O 3.6553 3.7361 -4.1100", "O 1.4232 1.3424 -0.9685", "O 1.4232 3.7361 -6.0471", "O 3.6553 1.3424 0.9685"], "static_permittivity_in_r2SCAN_xx_yy_zz": [10.5, 10.5, 10.5], "supercells": {"small": {"atoms": 80, "nearest_image_Å": 10.2}, "main": {"atoms": 160, "nearest_image_Å": 14.4, "matrix": [[-1, 1, 0], [-1, -1, -2], [-1, -2, -1]], "k_point": [-0.02, 0.52, -0.25]}, "large": {"atoms": 320, "nearest_image_Å": 17.6}}}, "notes_on_the_results": {"notes_with_values_in_HSE06_unless_they_name_another_method": ["Hf_In–Mo_In(+4) has a charge correction of 2.5 eV, so its energy is less sure.", "In HSE06 the host traps a hole by itself, 0.11 eV from the band's edge, so a further one that a defect holds no more than 0.05 eV deeper isn't counted."]}, "run_times": ["search of many r²SCAN relaxations, four at a time, in the small cell, 11 runs (80 atoms): 310 to 2,794 s each on 16 vCPUs (AMD EPYC).", "r²SCAN relaxation, in the main cell, 23 runs: 64 to 456 s each on 8 vCPUs (AMD EPYC, Intel Xeon).", "HSE06 band edges, in the primitive cell (40 atoms): 15 s on 32 vCPUs (AMD EPYC).", "r²SCAN band edges, in the primitive cell, 2 runs (40 atoms): 7 to 12 s each on 32 vCPUs (AMD EPYC).", "HSE06 relaxation, in the main cell, 10 runs: 6 to 22 s each on one H100.", "r²SCAN relaxation, in the large cell: 54 s on 32 vCPUs (AMD EPYC).", "r²SCAN relaxation, in the large cell, 3 runs: 8 to 14 s each on one H100.", "PBE0 relaxation, in the main cell, 4 runs: 7 to 12 s each on one H100.", "PBE0 band edges, in the primitive cell (40 atoms): 12 s on 32 vCPUs (AMD EPYC)."]}